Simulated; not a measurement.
{"formula": "KYO2", "space_group": "R-3m", "property": "dielectric response", "method": {"name": "r²SCAN perturbation theory, at 0 K", "program": "dft", "known_error": "In our tests against measurements, in r²SCAN, electronic permittivities of main-group and closed-shell compounds were typically 4% too high (65 crystals), and static ones under 20 were 4% off (85, mostly measured at room temperature)."}, "notes": ["The indices and the reflectance, at normal incidence, hold well below the gap and above the vibrations, and the polarisability is by Clausius and Mossotti's relation. A single permittivity is a mean over directions, and the single index and the reflectance follow from the mean electronic permittivity. The principal indices are listed lowest first, and the birefringence is their spread.", "Tensors have x along a and y in the plane of a and b, and a Born tensor is that of the atom at its site's listed position, with a row for each direction of the field.", "The listed frequencies are harmonic, at Γ and transverse, with each degenerate set given once. Stability away from Γ wasn't calculated.", "The remaining notes are on the crystal's structure and ground state.", "The gap in r²SCAN is typically 20 to 30% too narrow, by our tests."], "structure": {"cell": {"a": 3.456, "c": 18.581}, "sites": [["K", "3a", 0, 0, 0], ["Y", "3b", 0, 0, 0.5], ["O", "6c", 0, 0, 0.2288]], "relaxed_in": "r²SCAN", "starting_structure": "a calculated one from the Materials Project"}, "values": {"static_permittivity": 13.1, "electronic_permittivity": 3.34, "ionic_permittivity": 9.8, "refractive_index": 1.83, "principal_refractive_indices": [1.736, 1.871, 1.871], "birefringence": 0.135, "reflectance_below_the_gap": 0.086, "electronic_polarisability_Å3_per_formula_unit": 6.7, "static_permittivity_tensor": [[15.4, 0, 0], [0, 15.4, 0], [0, 0, 8.54]], "electronic_permittivity_tensor": [[3.5, 0, 0], [0, 3.5, 0], [0, 0, 3.01]], "born_charges_e": [{"site": "K", "mean": 1.19, "tensor": [[1.03, 0, 0], [0, 1.03, 0], [0, 0, 1.5]]}, {"site": "Y", "mean": 3.52, "tensor": [[4.09, 0, 0], [0, 4.09, 0], [0, 0, 2.38]]}, {"site": "O", "mean": -2.35, "tensor": [[-2.56, 0, 0], [0, -2.56, 0], [0, 0, -1.94]]}], "infrared_active_frequencies_cm-1": [108, 204, 260, 375], "permittivity_that_each_adds": [0.19, 1.09, 7.78, 0.75], "other_optical_frequencies_cm-1": [355, 480], "highest_polar_longitudinal_frequency_cm-1": 543}, "ground_state": {"method": "r²SCAN", "program": "dft", "energy_above_hull_meV_per_atom": 0, "magnetic_order": "none"}, "notes_on_the_results": {"notes": ["Of the 9.80 that the ions add to the mean permittivity, 7.78 comes from the vibration at 260 cm⁻¹ (kinetic energy 78% O and 21% Y) and 1.09 from that at 204 cm⁻¹ (72% K and 19% O). The lowest vibration that adds 0.1 or more is at 108 cm⁻¹ (74% K and 23% Y), and adds 0.19. The polar vibrations' mean frequency, weighted by what each adds and taken over inverse squares, is 246 cm⁻¹.", "The lowest optical vibration's kinetic energy is 74% K and 23% Y, and the highest one's 100% O.", "The structure's symmetry forbids piezoelectricity."]}, "run_times": {"this_property": ["r²SCAN DFPT Γ-point phonons, permittivity and Born charges with their ground state (4 atoms, 196 k-points, further k-points of its own for the field's response): 14 s on 4 vCPUs (AMD EPYC)."]}}